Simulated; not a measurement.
{"formula": "BaMgGa2", "space_group": "P2_1/m", "property": "orbital make-up of the electronic states", "method": {"name": "r²SCAN, with Löwdin's projections of the states", "program": "our DFT code", "known_error": "In our tests on 61 crystals, our DFT code and VASP agreed within 0.05 eV on a centre and 1 point on a share nine times in ten, but another choice of orbitals often changes a share by 10 to 60% of itself, and typically moves a centre by 0.1 eV, or by 0.3 for an early metal's d and 0.7 for a metal's p."}, "notes": ["Our DFT code projects the states on free atoms' orbitals, made orthogonal by Löwdin's method, and our own script averages over energy, so counts and shares are approximate.", "A shell's centre is the mean energy of the middle 80% of its filled states, over all its element's atoms, and its marks are the means around their 10% and 90% points. Its count includes its share of the bonds, so a formally empty shell has one too.", "Energies are from the Fermi level, and states are counted down to −17 eV. A shell may have gaps between its marks, so its centre is a mean and needn't be a level. Weight in a distant band can pull a mark far out, and the centre too.", "Densities of states are of both spins, and are converged to about 5%, except beside narrow peaks and in dips. Those at the Fermi level are averaged over about 0.1 eV, so beside a steep edge they take in its tail.", "The rest of the states lies in shells that aren't named, such as most elements' outer s, or in no orbital, as between the atoms. Most metals' empty p shells aren't projected on, so their neighbours' counts and shares take in part of that weight.", "The empty d shell of Ba is projected on for the shares, and not for the counts.", "The d shell of Ba is wide enough to take in part of the neighbours' states, so its weight at the Fermi level can be too high.", "These states are calculated without spin–orbit coupling, which would split Ba 5p."], "caution": "The crystal's structure or ground state is in some doubt; see the notes after the results.", "structure": {"cell": {"a": 4.722, "b": 7.151, "c": 6.761, "beta": 89.69}, "sites": [["Ba", "2e", 0.2394, 0.25, 0.1301], ["Mg", "2e", 0.8031, 0.25, 0.578], ["Ga", "4f", 0.3041, 0.0647, 0.6504]], "relaxed_in": "r²SCAN", "starting_structure": "a calculated one from the Alexandria database"}, "values": {"filled_shells": {"Ba 5p": {"electrons_per_atom": 6.0, "centre_eV": -13.77, "lower_mark_eV": -13.9, "upper_mark_eV": -13.7}, "Ga 4s": {"electrons_per_atom": 1.5, "centre_eV": -5.73, "lower_mark_eV": -8.1, "upper_mark_eV": -2.1}, "Ga 4p": {"electrons_per_atom": 2.8, "centre_eV": -1.83, "lower_mark_eV": -6.1, "upper_mark_eV": -0.3}}, "states_at_the_fermi_level_per_eV_per_atom": 0.38, "mean_states_per_eV_per_atom_in_ranges_from_the_fermi_level": {"−1.5 to 0 eV": 0.63, "−0.3 to 0 eV": 0.57, "0 to 0.3 eV": 0.33, "0 to 1.5 eV": 0.34}, "shares_at_the_fermi_level_percent": {"Ga 4p": 61, "Ba 5d": 30, "Ga 4s": 3, "the rest": 6}, "states_at_the_fermi_level_per_eV_per_atom_of_its_element": {"Ba 5d": 0.46, "Ga 4s": 0.023, "Ga 4p": 0.46}}, "ground_state": {"method": "r²SCAN", "program": "our DFT code", "energy_above_hull_meV_per_atom": 83, "magnetic_order": "none"}, "notes_on_the_results": {"notes": ["Within 1.5 eV of the Fermi level the density of states, per eV and atom and averaged over about 0.1 eV, is highest (0.90) at −0.40 eV. It stays above half of that from −1.63 to −0.08 eV, which reaches beyond those 1.5 eV. Within 1.5 eV of the Fermi level it is lowest (0.29) at +0.35 eV.", "The remaining notes are on the crystal's structure and ground state.", "The crystal's relaxation moved far from the starting structure."]}, "run_times": {"this_property": ["Our DFT code, r²SCAN single point with density of states, 2 runs (8 atoms, 240 k-points, 1,260-point k-mesh for the density of states): 45 to 65 s each on 16 vCPUs (Intel Xeon).", "Of these, the runs added for the analysis of the shells (methods run: r²SCAN) used 12 vCPU-minutes.", "Of these, the runs added for the analysis of the Fermi level (methods run: r²SCAN) used 17 vCPU-minutes.", "A calculation may also rest on runs that weren't added for it."]}}